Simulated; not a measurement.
{"formula": "HfAu6Zn", "space_group": "C2/m", "property": "Mössbauer parameters", "of": {"nucleus": "197Au"}, "method": {"name": "r²SCAN", "program": "dft", "known_error": "Those of linear gold(I) were 11 to 38% too small, and those of square-planar gold(III) up to 1.9 mm/s off, most of all where the measured one is near zero."}, "notes": ["Spin–orbit coupling is left out, which can move the gradients at and beside Hf and Au. In our tests it moved some heavy elements' by next to nothing, and Bi's in Bi₂Se₃ by over half."], "values": {"sites": {"Au1": {"isomer_shift_mm_per_s": null, "quadrupole_splitting_mm_per_s": 0.74, "Vzz_1e21_V_per_m2": 6.98, "asymmetry": 0.04, "Vzz_axis": "at 72° to its shortest bond (to Zn)"}, "Au2": {"isomer_shift_mm_per_s": null, "quadrupole_splitting_mm_per_s": -0.39, "Vzz_1e21_V_per_m2": -3.62, "asymmetry": 0.27, "Vzz_axis": "at 87° to its shortest bond (to Au)"}, "Au3": {"isomer_shift_mm_per_s": null, "quadrupole_splitting_mm_per_s": -0.64, "Vzz_1e21_V_per_m2": -6.06, "asymmetry": 0.03, "Vzz_axis": "at 83° to its shortest bond (to Zn)"}}}, "structure": {"cell": {"a": 9.203, "b": 4.173, "c": 7.971, "beta": 114.95}, "sites": [["Hf", "2a", 0, 0, 0], ["Au", "4i", 0.2351, 0, 0.3732], ["Au", "4i", 0.2543, 0, 0.874], ["Au", "4i", 0.4936, 0, 0.2574], ["Zn", "2c", 0, 0, 0.5]], "relaxed_in": "r²SCAN", "starting_structure": "a calculated one from the Alexandria database"}, "ground_state": {"method": "r²SCAN", "program": "dft", "energy_above_hull_meV_per_atom": 40, "magnetic_order": "none"}, "notes_on_the_results": {"notes": ["The parameters are for atoms at rest. Velocities are for the γ ray of 77.3 keV. The splitting has the sign of eQVzz, for the ground level's tabulated quadrupole moment Q of +547 mb (Stone, IAEA, INDC(NDS)-0833, 2021). A site's number counts its element's sites in the structure's order.", "At Au1 the isomer shift comes out as +1.14 mm/s.", "At Au2 the isomer shift comes out as +2.05 mm/s.", "At Au3 the isomer shift comes out as +1.27 mm/s.", "By Löwdin's projections in the DFT code, Au1's d orbitals hold 9.72 electrons, and dxy + dx²−y² − (dxz + dyz)/2 − dz² is +0.05, with z along the axis of Vzz; Au2's d orbitals hold 9.64 electrons, and dxy + dx²−y² − (dxz + dyz)/2 − dz² is +0.01, with z along the axis of Vzz; Au3's d orbitals hold 9.69 electrons, and dxy + dx²−y² − (dxz + dyz)/2 − dz² is −0.02, with z along the axis of Vzz. These counts move charge from anions to cations, so they compare only between sites with like neighbours, and to about 0.03 electron. A positive imbalance makes Vzz more positive, but uneven p orbitals, which aren't counted, often outweigh it.", "The isomer shift is against a source in Pt, from the density at the nucleus by a straight line that is fitted to the measured shifts of 12 sites. It misses those by nearly a fifth of their range, so the shift isn't given as a value."]}, "run_times": {"this_property": ["r²SCAN single point with electric field gradients (8 atoms, 2,880 k-points): 79 s on 16 vCPUs (Intel Xeon).", "r²SCAN single point with electric field gradients on a coarser k-mesh as a check (8 atoms, 1,536 k-points): 2.8 min on 4 vCPUs (Intel Xeon).", "r²SCAN single point (8 atoms, 720 k-points): 22 s on 16 vCPUs (AMD EPYC).", "Together these used 38 vCPU-minutes."]}}